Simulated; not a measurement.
{"formula": "LaRhAs", "space_group": "P-6m2", "property": "relaxed structure and formation energy", "method": {"name": "r²SCAN", "program": "dft", "known_error": "On compounds other than oxides and halides in our tests, it missed measured formation enthalpies by 0.06 eV per atom and volumes by 1.6% on average. Its competing phases and elements may have used any of our builds. Put on one zero, their energies agreed within 0.13 meV per atom in nine of ten, but about one magnetic run in fifty ended in another state."}, "notes": ["A learned potential took the relaxation's first steps, and DFT finished it. No distortion of lower symmetry was looked for, except any that an order of spins or orbitals brings, so the crystal may be unstable against one.", "The hull is built from a list of measured and predicted phases of these elements, in the same method. Most of those were relaxed by a learned potential and then loosely by DFT, which in a few left the potential's cell as it was.", "In our tests the cohesive energies of 22 transition metals missed by 0.4 eV per atom on average, and a compound carries its elements' errors in proportion.", "The states at the Fermi level are averaged over about 0.1 eV.", "A label such as La1 counts that element's sites, in the structure's order.", "The formation energy is relative to double hcp La, fcc Rh and black As (not its usual form)."], "structure": {"cell": {"a": 4.267, "c": 12.574}, "sites": [["La", "1a", 0, 0, 0], ["La", "2g", 0, 0, 0.3339], ["Rh", "1d", "1/3", "2/3", 0.5], ["Rh", "2i", "2/3", "1/3", 0.1714], ["As", "1f", "2/3", "1/3", 0.5], ["As", "2h", "1/3", "2/3", 0.1635]], "relaxed_in": "r²SCAN", "before_relaxation": {"source": "a calculated one from the Alexandria database", "space_group": "P-6m2", "cell": {"a": 4.292, "c": 12.523}, "sites": [["La", "1a", 0, 0, 0], ["La", "2g", 0, 0, 0.3344], ["Rh", "1d", "1/3", "2/3", 0.5], ["Rh", "2i", "2/3", "1/3", 0.1725], ["As", "1f", "2/3", "1/3", 0.5], ["As", "2h", "1/3", "2/3", 0.1628]]}}, "values": {"formation_energy_eV_per_atom": -1.26, "energy_above_hull_meV_per_atom": 25, "cohesive_energy_eV_per_atom": 5.34, "band_gap_eV": 0.0, "states_at_fermi_level_per_eV_per_atom": 0.76, "unenhanced_sommerfeld_coefficient_mJ_per_K2_per_mol_of_atoms": 1.79, "density_g_per_cm3": 7.96, "volume_Å3_per_atom": 22.03, "magnetic_order": "none", "dimensions_of_bonding": 3, "is_polar": false, "nearest_neighbours_Å": {"Rh–As": 2.46, "La–Rh": 3.2, "La–As": 3.21}, "neighbours": {"La1": "6 As at 3.21 Å and 6 Rh at 3.27 Å [LaAs₆ trigonal prism]", "La2": "6 Rh (3 at 3.20 and 3 at 3.23 Å) and 6 As (3 at 3.23 and 3 at 3.27 Å) [LaAs₆ octahedron, angles 82 to 98°]", "Rh1": "3 As at 2.46 Å and 6 La at 3.23 Å [RhAs₃ trigonal plane]", "Rh2": "3 As at 2.47 Å and 6 La (3 at 3.20 and 3 at 3.27 Å) [RhAs₃ trigonal plane]", "As1": "3 Rh at 2.46 Å and 6 La at 3.23 Å", "As2": "3 Rh at 2.47 Å and 6 La (3 at 3.21 and 3 at 3.27 Å)"}, "lowest_mixture_of_other_formulas": [{"formula": "LaRh2As", "space_group": "Cmcm", "share_of_atoms": 0.667, "formation_energy_eV_per_atom": -1.006, "structure_is_by_analogy": true}, {"formula": "LaAs", "space_group": "Fm-3m", "share_of_atoms": 0.333, "formation_energy_eV_per_atom": -1.838, "structure_is_from": "the Materials Project"}], "energy_above_that_mixture_meV_per_atom": 24}, "measured": ["Measured on LaAsRh (I41md): volume 21.84 Å³/atom (diffraction)."], "notes_on_the_results": {"notes": ["Through its 6 As, each La shares faces with 2 La, edges with 6 La and 6 Rh, and corners with 12 La (La–As–La 135°) and 6 Rh. Through its 3 As, each Rh shares edges with 6 La, and corners with 6 La and 6 Rh (Rh–As–Rh 120°).", "The crystal lies 25 meV per atom above another structure of this formula, a measured one (COD 1532308) in space group I4_1md. That structure has a formation energy of −1.285 eV per atom and 22.0 Å³ per atom, and is listed with 6 atoms in its primitive cell. On its own mesh of k-points, that structure's gap is zero in r²SCAN.", "No lower state came from starting with parallel or opposed spins. The first, coarse run had moments, which died in the relaxation."]}, "run_times": {"relaxation_and_ground_state": ["The learned potential PET-MAD, first guess at the structure, which DFT may not use (9 atoms): 11 s on 4 vCPUs (Intel Xeon).", "r²SCAN single point, 16 runs (9 atoms): from 12 s (256 k-points, light settings) to 36 s (192 k-points, spin-polarised, light settings) on 4 vCPUs (Intel Xeon), summing to 6.6 min.", "r²SCAN single point, 4 runs (18 atoms, spin-polarised, light settings): from 12 s to 35 s (both of those: 128 k-points) on 16 vCPUs (Intel Xeon), summing to 88 s.", "r²SCAN relaxation, 2 runs (9 atoms, 243 k-points, spin-polarised, 5 steps): 34 to 39 s each on 16 vCPUs (Intel Xeon).", "r²SCAN single point with band energies (9 atoms, 324 k-points, bands at 120 k-points): 27 s on 16 vCPUs (Intel Xeon).", "Together these used 77 vCPU-minutes."]}}